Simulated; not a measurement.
{"reaction": "Hf(CF3)(NMe2)3 → Hf(NMe2)3 + CF3", "what": "Loss of CF3 from tris(dimethylamido)(trifluoromethyl)hafnium as a radical, in the gas", "ligands": {"CF3": "trifluoromethyl", "NMe2": "dimethylamido"}, "about": "Each species is calculated as one uncharged molecule in vacuum, in its lowest form found, whatever its form in a real solid, liquid or vapour. Molecules are chosen to fill series, and some have never been made.", "series": ["Loss of CF3 from M(CF3)(NMe2)3 as a radical, in the gas", "Loss of X from Hf(NMe2)3X as a radical, in the gas", "Loss of CF3 from Hf(CF3)Z3 as a radical, in the gas"], "method": {"program": "The DFT code, in Gaussian basis sets, with all electrons and scalar relativity (X2C).", "structures": "Shapes, conformers and spins were searched with the learned potential OrbMol-v2. The lowest few of each spin were then relaxed in PBE0-D3(BJ), which also gave the harmonic vibrations. That used x2c-TZVPPall on C and H, and the energies' basis on other atoms.", "energies": "Single points on those structures, each with a search for lower electronic states, in x2c-TZVPPall (quadruple zeta from K on) with added diffuse functions, and with no counterpoise correction. Open shells are unrestricted, and so is a singlet where that lowers it. Each species has the spin that is lowest in ωB97M-V, which is the main method. ωB97M(2) is a double hybrid. Its second-order term can fail badly for a partly filled d shell, above all in the first row.", "CCSD(T)": "On restricted Hartree–Fock orbitals, in x2c-TZVPPall, plus MP2's change on going to x2c-QZVPPall with added diffuse functions. Hf to Hg instead have cc-pwCVTZ-PP and cc-pwCVQZ-PP, with core potentials. The valence is correlated, with any shells just under it, and the rest is frozen. It isn't extrapolated to a complete basis.", "thermal_terms": "An ideal gas at 1 bar, of rigid rotors with PBE0-D3(BJ)'s unscaled harmonic vibrations. The entropy of modes under about 100 cm⁻¹ is damped by Grimme's formula. Only one conformer counts, so entropies and free energies of floppy molecules are rough. All the methods share these terms, and the spin–orbit shift.", "charges_and_bond_orders": "Intrinsic charges and spin populations come from the DFT code's own form of intrinsic atomic orbitals, and bond orders are Wiberg–Mayer indices in similar orbitals.", "spin_orbit_coupling": "Its shift is that of self-consistent two-component PBE0, in a triple-zeta basis with spin–orbit core potentials on heavy atoms. A light degenerate radical has its first-order lowering instead, and a free F, Cl or Br atom has its hydride's shift plus that lowering (an atom's from the DFT code's built-in PBE atom)."}, "check_against_measurements": "This reaction counts as unchecked, as the check had too few cases like it. On 30 measured transition metals' bond enthalpies (nearly all to F, Cl or methyl, and none of them to Zr or Hf), ωB97M-V is off by a mean of 18 kJ/mol (4.8%), and passes the marks that were set beforehand.", "check_of_the_search": "Of 139 random reactions that were searched again, with 2.5 times the effort and other random starts, 0 of 263 species and 2 of 32 saddles came out over 4 kJ/mol lower. The largest fall in a barrier was 41 kJ/mol (13%). The reaction enthalpies moved by a mean of 0.1 kJ/mol (0.04%). That leaves out 1 whose repeat hadn't ended.", "products_less_reactants": {"enthalpy_at_298_K_kJ_per_mol": {"ωB97M-V": 370.7, "PBE0-D3(BJ)": 337.5, "r²SCAN-D4": 333.6, "ωB97M(2)": 365.8, "CCSD(T)": 360.7}, "agreement": "The 5 values agree on its sign. They span 37 kJ/mol, or 10% of ωB97M-V's.", "its_parts_kJ_per_mol": {"ωB97M-V electronic energy": 374.8, "spin–orbit shift": 0.2, "PBE0-D3(BJ) zero-point energy": -3.7, "heating to 298 K": -0.6}, "PBE0-D3(BJ)_entropy_at_298_K_J_per_mol_K": 183, "ωB97M-V_Gibbs_energy_at_1_bar_kJ_per_mol": {"298 K": 316, "500 K": 277, "700 K": 240}, "D3(BJ)_dispersion's_part_of_PBE0's_value_kJ_per_mol": 13.4}, "the_broken_bond_in_PBE0-D3(BJ)": {"ligand": "CF3", "distances_Å": {"Hf–C": 2.32}, "bond_order": 0.65, "relaxed_force_constant_N_per_m": 158, "ligand's_intrinsic_charge_e": -0.51, "ligand's_Bader_charge_e": -0.71, "electronic_energy_to_part_the_unrelaxed_fragments_kJ_per_mol": 388, "their_relaxation_afterwards_kJ_per_mol": {"the rest": -5, "the ligand": -42}}, "ceilings_on_the_rate": {"method": "A rough ceiling, as no path was searched: the equilibrium constant, times the rate at which the two products would rejoin if every collision of hard spheres 5 Å across did so, and at most kT/h. A barrier to rejoining, a change of spin or the need to line up makes the real rate lower, perhaps by powers of ten. It's the forward rate alone, in the high-pressure limit, so a small molecule at a reactor's pressure can be far slower, and a surface far faster. The rates aren't checked against measurements, and an error of 10 kJ/mol changes one 8-fold at 300 °C. The methods share their entropies, whose error can be tenfold too, and isn't in the spread.", "200 °C": {"log10_of_the_rate_per_s": {"ωB97M-V": -21.5, "PBE0-D3(BJ)": -17.8, "r²SCAN-D4": -17.4, "ωB97M(2)": -20.9, "CCSD(T)": -20.4}, "spread_across_methods_in_powers_of_ten": 4.1, "in_ωB97M-V": {"set_by": "the products' parting", "ΔH_kJ_per_mol": 368, "log10_of_the_prefactor_of_exp(−ΔH/RT)_per_s": 19.1}}, "300 °C": {"log10_of_the_rate_per_s": {"ωB97M-V": -14.3, "PBE0-D3(BJ)": -11.3, "r²SCAN-D4": -11.0, "ωB97M(2)": -13.9, "CCSD(T)": -13.4}, "spread_across_methods_in_powers_of_ten": 3.4, "in_ωB97M-V": {"set_by": "the products' parting", "ΔH_kJ_per_mol": 366, "log10_of_the_prefactor_of_exp(−ΔH/RT)_per_s": 19.0}}, "400 °C": {"log10_of_the_rate_per_s": {"ωB97M-V": -9.3, "PBE0-D3(BJ)": -6.8, "r²SCAN-D4": -6.5, "ωB97M(2)": -9.0, "CCSD(T)": -8.6}, "spread_across_methods_in_powers_of_ten": 2.9, "in_ωB97M-V": {"set_by": "the products' parting", "ΔH_kJ_per_mol": 364, "log10_of_the_prefactor_of_exp(−ΔH/RT)_per_s": 18.9}}}, "species": [{"species": "Hf(CF3)(NMe2)3", "name": "tris(dimethylamido)(trifluoromethyl)hafnium", "formula": "C7H18F3HfN3", "spin": "singlet", "starts_relaxed": {"by the learned potential": 32, "by DFT, until clearly higher": 1}, "in_PBE0-D3(BJ)": {"bonds_to_the_centre": [{"ligand": "CF3", "count": 1, "distances_Å": {"Hf–C": 2.32}, "bond_order": 0.65, "relaxed_force_constant_N_per_m": 158, "ligand's_intrinsic_charge_e": -0.51}, {"ligand": "NMe2", "count": 3, "distances_Å": {"Hf–N": 2.008}, "bond_order": 1.05, "relaxed_force_constant_N_per_m": 329, "ligand's_intrinsic_charge_e": -0.26}], "angles_degrees": {"C–Hf–N": [105, 106], "N–Hf–N": [113]}, "centre's_charge_e": {"intrinsic": 1.3, "Bader": 2.38}, "dipole_moment_D": 4.62, "highest_filled_level_eV": -6.51, "orbital_gap_eV": 6.09, "zero_point_energy_kJ_per_mol": 675.5, "entropy_at_298_K_J_per_mol_K": 615, "strongest_harmonic_infrared_bands_[cm⁻¹,km/mol]": [[980, 317], [1020, 425], [1172, 162], [2982, 461], [3026, 178]], "atoms_Å": "Hf 0.000 0.000 0.000; F 1.113 2.457 1.592; C 1.049 1.102 1.752; F 2.343 0.712 1.954; F 0.437 0.922 2.960; C -0.576 -3.048 0.687; N 0.297 -1.955 0.348; C 1.687 -2.351 0.272; H -1.614 -2.714 0.731; H -0.318 -3.482 1.662; H -0.518 -3.855 -0.056; H 1.858 -3.102 -0.511; H 2.332 -1.491 0.048; H 2.041 -2.766 1.224; C 1.759 0.024 -2.650; N 0.912 0.647 -1.667; C 0.708 2.058 -1.920; H 2.754 0.488 -2.678; H 1.888 -1.037 -2.430; H 1.331 0.105 -3.658; H 1.657 2.608 -1.929; H 0.091 2.515 -1.135; H 0.203 2.235 -2.879; C -2.595 0.074 1.304; N -1.932 0.540 0.105; C -2.795 1.323 -0.739; H -1.904 -0.487 1.946; H -3.441 -0.588 1.075; H -2.971 0.910 1.908; H -2.263 1.653 -1.633; H -3.168 2.215 -0.218; H -3.670 0.746 -1.067"}}, {"species": "Hf(NMe2)3", "name": "tris(dimethylamido)hafnium", "formula": "C6H18HfN3", "spin": "doublet", "⟨S²⟩_in_ωB97M-V": 0.752, "starts_relaxed": {"by the learned potential": 32, "by DFT, until clearly higher": 1}, "in_PBE0-D3(BJ)": {"bonds_to_the_centre": [{"ligand": "NMe2", "count": 3, "distances_Å": {"Hf–N": 2.024}, "bond_order": 1.01, "relaxed_force_constant_N_per_m": 302, "ligand's_intrinsic_charge_e": -0.33}], "angles_degrees": {"N–Hf–N": [120]}, "centre's_charge_e": {"intrinsic": 0.98, "Bader": 1.86}, "centre's_intrinsic_spin_population": 1.04, "dipole_moment_D": 0.32, "highest_filled_level_eV": -4.0, "orbital_gap_eV": 3.04, "zero_point_energy_kJ_per_mol": 639.5, "entropy_at_298_K_J_per_mol_K": 534, "strongest_harmonic_infrared_bands_[cm⁻¹,km/mol]": [[984, 354], [1293, 151], [2971, 678], [3010, 225], [3069, 131]], "atoms_Å": "Hf 0.000 0.000 0.000; C 2.575 1.302 -0.858; N 1.780 0.101 -0.957; C 2.414 -0.897 -1.779; H 2.723 1.781 -1.837; H 3.569 1.097 -0.437; H 2.100 2.036 -0.198; H 3.382 -1.215 -1.366; H 2.600 -0.523 -2.796; H 1.783 -1.784 -1.875; C -2.120 1.656 1.350; N -0.992 1.705 0.450; C -0.739 3.041 -0.024; H -1.969 2.306 2.224; H -3.052 1.972 0.860; H -2.275 0.643 1.735; H 0.094 3.054 -0.732; H -1.612 3.456 -0.546; H -0.493 3.728 0.798; C -0.179 -3.003 0.102; N -0.945 -1.782 0.170; C -2.350 -2.036 0.350; H 0.892 -2.793 0.006; H -0.301 -3.609 1.011; H -0.474 -3.627 -0.754; H -2.553 -2.567 1.292; H -2.920 -1.104 0.363; H -2.756 -2.652 -0.465"}}, {"species": "CF3", "name": "trifluoromethyl radical", "formula": "CF3", "smiles": "F[C](F)F", "spin": "doublet", "⟨S²⟩_in_ωB97M-V": 0.752}], "run_times": ["search over shapes, conformers and spins, with the learned potential OrbMol-v2, 3 runs (4 to 32 atoms): 13 to 252 s each on 4 vCPUs (AMD EPYC).", "PBE0-D3(BJ) relaxations and vibrations, in the DFT code, 2 runs (28 to 32 atoms): 357 to 367 s each on 16 vCPUs (AMD EPYC).", "single points in four functionals, with PBE0's charges and bond orders, in the DFT code, 2 runs (28 to 32 atoms): 159 to 234 s each on 16 vCPUs (AMD EPYC).", "PBE0-D3(BJ) relaxations and vibrations, in the DFT code (4 atoms): 25 s on 4 vCPUs (AMD EPYC).", "single points in four functionals, with PBE0's charges and bond orders, in the DFT code (4 atoms): 10 s on 4 vCPUs (AMD EPYC).", "PBE0 single points without and with spin–orbit coupling, in the DFT code (32 atoms): 13 s on 16 vCPUs (AMD EPYC).", "CCSD(T) in a triple-zeta basis, and MP2 in a quadruple-zeta one, in the DFT code (32 atoms): 79 s on one H200.", "PBE0 single points without and with spin–orbit coupling, in the DFT code (28 atoms): 122 s on 8 vCPUs (AMD EPYC).", "CCSD(T) in a triple-zeta basis, and MP2 in a quadruple-zeta one, in the DFT code (28 atoms): 174 s on one H100.", "PBE0 single points without and with spin–orbit coupling, in the DFT code (4 atoms): 5 s on 4 vCPUs (AMD EPYC).", "CCSD(T) in a triple-zeta basis, and MP2 in a quadruple-zeta one, in the DFT code (4 atoms): 17 s on 4 vCPUs (AMD EPYC).", "PBE0-D3(BJ) single points of the two unrelaxed fragments, in the DFT code (28 atoms): 57 s on 8 vCPUs (Intel Xeon)."]}